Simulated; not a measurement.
{"formula": "Ca5Pt2Sb", "space_group": "I4/mcm", "property": "Mössbauer parameters", "of": {"nucleus": "121Sb"}, "method": {"name": "r²SCAN", "program": "dft", "known_error": "In our tests its isomer shifts missed 16 measured ones by 0.5 mm/s on average, and its quadrupole couplings missed 83 measured ones of various elements, three of them Sb's, by 10% in the median."}, "notes": ["The parameters are for atoms at rest. Velocities are for the γ ray of 37.13 keV. The coupling is eQVzz, for the ground level's tabulated quadrupole moment Q of −543 mb (Stone, IAEA, INDC(NDS)-0833, 2021).", "The isomer shift is against InSb, from the density at the nucleus by a straight line that is fitted to the measured shifts of 16 sites. In our tests that line put InSb itself at +0.47 mm/s, and not at zero. How well it ranks similar crystals hasn't been tested.", "Spin–orbit coupling is left out, which can move the gradients at and beside Pt and Sb. In our tests it moved some heavy elements' by next to nothing, and Bi's in Bi₂Se₃ by over half."], "structure": {"cell": {"a": 7.78, "c": 14.546}, "sites": [["Ca", "4c", 0, 0, 0], ["Ca", "16l", 0.1716, 0.6716, 0.134], ["Pt", "8h", 0.3764, 0.8764, 0], ["Sb", "4a", 0, 0, 0.25]], "relaxed_in": "r²SCAN", "starting_structure": "a calculated one, made by putting other elements into a structure from the Materials Project or the Crystallography Open Database and relaxing it with the learned potential PET-OMat"}, "values": {"sites": {"Sb": {"isomer_shift_mm_per_s": 1.13, "quadrupole_coupling_mm_per_s": -1.1, "Vzz_1e21_V_per_m2": 2.51, "asymmetry": 0, "Vzz_axis": "along c (towards a neighbouring Ca)"}}}, "ground_state": {"method": "r²SCAN", "program": "dft", "energy_above_hull_meV_per_atom": 12, "magnetic_order": "none"}, "notes_on_the_results": {"notes": ["By Löwdin's projections, Sb's valence shell holds 1.61 s and 4.26 p electrons, of which the p orbital along the axis of Vzz holds 1.40 electrons, and the two across it 1.43 each on average. These counts move charge from anions to cations, so they compare only between sites with like neighbours, and to about 0.03 electron. In our tests an imbalance of under 0.2 electron followed the gradient poorly. In a few test crystals an s electron was worth about −19 mm/s of shift, and a p electron +1."]}, "run_times": {"this_property": ["r²SCAN single point with electric field gradients (16 atoms, 432 k-points): 17 s on 16 vCPUs (AMD EPYC).", "r²SCAN single point with electric field gradients (16 atoms, 200 k-points): 27 s on 4 vCPUs (AMD EPYC).", "r²SCAN single point (16 atoms, 200 k-points): 43 s on 4 vCPUs (AMD EPYC).", "Together these used 9.2 vCPU-minutes."]}}